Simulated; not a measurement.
{"material": "ZrH on Si(001)", "family": "metallic compounds on silicon and germanium", "design": {"semiconductor": "Si", "face": "(001)", "contact": "ZrH"}, "name": "ZrH on Si(001)", "semiconductor": "Si", "semiconductor_face": "(001)", "contact": "ZrH", "contact_structure": "relaxed from COD 1540981", "contact_space_group": "P4_2/mmc", "spin": "none, so any magnetic order is left out", "terminating_element": null, "segregated_element": null, "method": "Periodic cells of alternating semiconductor and contact, each with two interfaces and its own orientation of the contact, which takes the strain. The learned potential PET-MAD chose each cell's endings and arrangement. Our DFT code then relaxed all but the semiconductor's middle in r²SCAN (PAW, 480 eV). A barrier joins r²SCAN's Fermi level to the bulk's HSE06 band edges through the electrostatic potential in that middle, with spin–orbit coupling in the valence edge. It and the interface energy are means of the cell's two interfaces. The interface energy is against the bulk semiconductor and the strained contact, whose strain energy is the learned potential's, at the chemical potentials given, which are in the middle of any range that is left free, and against the pure element for any added atoms. That with no reservoir has each cell at the potentials that favour it least, of those that the two crystals allow. A relaxation has settled once its forces are under 0.12 eV/Å and the next step promises under 0.03 eV, or once they are under 0.35 eV/Å and two steps have gained under 0.03 eV.", "check_against_measurements": {"summary": "This method failed its comparison with measurements on such contacts. Against published barriers of 12 compound contacts on Si and Ge, half of them sputtered nitrides and most with one reading, it was 0.30 eV off (root mean square). The difference between two contacts was 0.36 eV off, which is worse than the 0.26 eV of predicting none, and had the right sign in only 7 of 18 pairs that differ by 0.2 eV or more. Three of the nitrides, including the worst miss, had an amorphous layer at the interface, which the calculation lacks, but it fails without them too. SiGe and interface energies are unchecked. So these values are this method's, and aren't known to be a real contact's.", "properties": {}}, "notes": ["every interface is clean and at 0 K; the search lets the outer 3 to 4 Å of each crystal mix, which for a reactive metal can take up most or all of the contact, as that may be only 11 Å thick", "the search is short and can miss the lowest arrangement, and the barriers have no image lowering or band bending", "the k-mesh is shifted to leave out the zone's centre, so states at a band's very edge aren't sampled; a negative barrier means that the Fermi level lies in the band, and its size is rough", "VASP supplied the band edges' small steps from the k-mesh to the true extrema, and the spin–orbit shift"], "caution": "Some of these results are doubtful; see the notes after them.", "electron_barrier_eV": 0.28, "hole_barrier_eV": 0.84, "hse06_band_gap_eV": 1.12, "interface_energy_J_per_m2": -0.29, "interface_energy_with_no_reservoir_J_per_m2": 0.05, "values_are": "means over the cells", "cells_without_a_result": 0, "barrier_standard_error_eV": 0.1, "barrier_standard_error_is": "from the 0.14 eV by which such a contact's cells usually scatter", "chemical_potentials_against_the_elements_eV": {"Si": 0.0, "Zr": -0.49, "H": -0.49}, "cells": [{"contact_face": "(001)", "contact_strains_percent": [5.9, 5.9], "area_angstrom2": 59.2, "formula": "H31Si73Zr37", "electron_barrier_eV": 0.24, "hole_barrier_eV": 0.88, "interface_energy_J_per_m2": -0.38, "rough_electron_barriers_at_the_semiconductors_upper_and_lower_faces_from_the_field_in_its_middle_eV": [0.37, 0.11], "k_mesh": [4, 4, 1], "largest_force_eV_per_angstrom": 0.094, "relaxation_settled": true, "thickest_mixed_layer_angstrom": 4.0, "contact_atoms": 68, "contact_atoms_over_3.6_angstrom_from_the_semiconductors": 29, "structure_from_the_learned_potential": {"lattice_angstrom": [[7.693, 0.0, 0.0], [0.0, 7.693, 0.0], [0.167, 2.718, 39.537]], "species": ["H", "Zr", "Zr", "Zr", "Zr", "Zr", "H", "H", "H", "Si", "H", "Zr", "Zr", "Zr", "Zr", "Si", "Si", "Si", "Zr", "Zr", "Si", "Si", "Si", "Si", "Zr", "Si", "Si", "Si", "Si", "Si", "Si", "Si", "Si", "Si", "Si", "Si", "Si", "Si", "Si", "Si", "Si", "Si", "Si", "Si", "Si", "Si", "Si", "Si", "Si", "Si", "Si", "Si", "Si", "Si", "Si", "Si", "Si", "Si", "Si", "Si", "Si", "Si", "Si", "Si", "Si", "Si", "Si", "Si", "Si", "Si", "Si", "Si", "Si", "Si", "Si", "Si", "Si", "Si", "Si", "Si", "Si", "Si", "Si", "Si", "Si", "Zr", "Zr", "Zr", "Zr", "Si", "Si", "Zr", "Si", "Si", "H", "Si", "Zr", "Zr", "Zr", "Zr", "Zr", "H", "H", "H", "H", "H", "H", "H", "H", "H", "Zr", "Zr", "Zr", "Zr", "Zr", "H", "H", "H", "H", "H", "H", "Zr", "Zr", "Zr", "Zr", "Zr", "H", "H", "H", "H", "H", "Zr", "Zr", "Zr", "Zr", "Zr", "H", "H", "H", "H", "H"], "cartesian_positions_angstrom": [[5.126, 5.184, -16.421], [2.04, 7.474, -15.418], [0.565, 2.933, -15.205], [5.217, 1.202, -15.23], [3.568, 4.448, -15.218], [6.638, 5.95, -15.13], [6.635, 0.081, -14.457], [4.445, 2.835, -14.301], [1.435, 1.319, -14.222], [3.816, 6.857, -13.494], [6.794, 5.295, -13.171], [2.993, 2.119, -13.072], [5.952, 3.404, -13.026], [1.225, 5.306, -12.984], [0.074, 0.536, -12.886], [3.704, 4.678, -12.248], [5.197, 0.855, -12.212], [0.684, 2.911, -11.964], [5.82, 6.08, -11.487], [3.035, 7.548, -10.871], [0.575, 6.588, -10.662], [3.892, 2.602, -10.428], [0.084, 1.338, -10.252], [3.836, 5.03, -9.832], [0.023, 4.064, -9.604], [5.749, 1.936, -9.029], [1.994, 1.884, -8.927], [1.913, 5.888, -8.793], [5.758, 5.762, -8.758], [5.737, 0.067, -7.518], [1.918, 3.822, -7.512], [5.805, 3.791, -7.482], [1.934, 0.074, -7.401], [3.855, 3.835, -6.151], [3.864, 0.014, -6.098], [0.014, 3.831, -6.105], [-0.037, 0.017, -6.13], [3.846, 5.77, -4.76], [3.846, 1.923, -4.76], [0.0, 5.77, -4.76], [0.0, 1.923, -4.76], [5.77, 1.923, -3.4], [5.77, 5.77, -3.4], [1.923, 1.923, -3.4], [1.923, 5.77, -3.4], [5.77, 3.846, -2.04], [5.77, 7.693, -2.04], [1.923, 3.846, -2.04], [1.923, 7.693, -2.04], [0.0, 0.0, -0.68], [0.0, 3.846, -0.68], [3.846, 0.0, -0.68], [3.846, 3.846, -0.68], [0.0, 1.923, 0.68], [0.0, 5.77, 0.68], [3.846, 1.923, 0.68], [3.846, 5.77, 0.68], [1.923, 5.77, 2.04], [1.923, 1.923, 2.04], [5.77, 5.77, 2.04], [5.77, 1.923, 2.04], [1.923, 7.693, 3.4], [1.923, 3.846, 3.4], [5.77, 7.693, 3.4], [5.77, 3.846, 3.4], [3.846, 3.846, 4.76], [3.846, 0.0, 4.76], [0.0, 3.846, 4.76], [0.0, 0.0, 4.76], [3.867, 5.759, 6.064], [3.848, 1.937, 6.15], [7.688, 5.778, 6.107], [7.683, 1.908, 6.175], [1.968, 5.762, 7.39], [5.748, 5.778, 7.45], [5.746, 1.928, 7.565], [1.937, 1.906, 7.553], [2.005, 3.892, 8.826], [5.418, 7.638, 8.852], [5.856, 3.918, 8.9], [1.874, 7.609, 8.866], [7.479, 7.075, 9.729], [0.155, 4.709, 10.035], [3.924, 4.358, 10.138], [3.49, 6.901, 10.467], [2.881, 2.003, 11.313], [5.692, 0.338, 11.643], [6.124, 3.67, 11.896], [0.845, 6.75, 12.078], [1.179, 3.988, 12.369], [0.374, 1.686, 12.363], [3.534, 5.111, 12.689], [4.48, 2.069, 13.406], [6.071, 6.103, 13.479], [2.351, 6.514, 13.652], [7.49, 3.309, 14.206], [6.805, 0.859, 14.722], [3.875, 7.349, 14.802], [2.205, 2.493, 14.788], [0.845, 5.584, 14.898], [5.222, 4.104, 15.168], [0.707, 1.64, 16.064], [2.329, 6.434, 16.11], [5.336, 0.233, 16.131], [1.577, 4.042, 16.114], [5.988, 2.401, 16.151], [2.953, 1.01, 16.083], [7.651, 7.112, 16.051], [4.464, 5.739, 16.167], [3.653, 3.253, 16.208], [2.998, 4.833, 17.336], [7.591, 3.239, 17.181], [4.491, 1.718, 17.356], [1.44, 0.214, 17.274], [6.105, 6.356, 17.286], [1.426, 4.008, 18.413], [6.086, 2.49, 18.434], [2.945, 0.957, 18.479], [7.621, 7.129, 18.44], [4.566, 5.6, 18.459], [2.229, 6.378, 18.49], [2.19, 2.499, 19.628], [6.835, 0.953, 19.607], [3.798, 7.13, 19.64], [0.656, 5.556, 19.597], [5.316, 4.027, 19.599], [1.461, 4.063, 20.775], [6.079, 2.496, 20.772], [2.956, 0.94, 20.781], [7.575, 7.087, 20.781], [4.563, 5.569, 20.794], [3.004, 4.825, 21.956], [7.62, 3.292, 21.915], [4.517, 1.732, 21.88], [1.404, 0.165, 21.964], [6.084, 6.304, 21.988], [1.416, 4.106, 23.085], [6.097, 2.424, 23.067], [2.969, 0.93, 23.069], [7.584, 7.143, 23.188], [4.544, 5.529, 23.148]]}, "structure_relaxed_in_r2scan": {"lattice_angstrom": [[7.693, 0.0, 0.0], [0.0, 7.693, 0.0], [0.179, 2.738, 39.544]], "species": ["H", "Zr", "Zr", "Zr", "Zr", "Zr", "H", "H", "H", "Si", "H", "Zr", "Zr", "Zr", "Zr", "Si", "Si", "Si", "Zr", "Zr", "Si", "Si", "Si", "Si", "Zr", "Si", "Si", "Si", "Si", "Si", "Si", "Si", "Si", "Si", "Si", "Si", "Si", "Si", "Si", "Si", "Si", "Si", "Si", "Si", "Si", "Si", "Si", "Si", "Si", "Si", "Si", "Si", "Si", "Si", "Si", "Si", "Si", "Si", "Si", "Si", "Si", "Si", "Si", "Si", "Si", "Si", "Si", "Si", "Si", "Si", "Si", "Si", "Si", "Si", "Si", "Si", "Si", "Si", "Si", "Si", "Si", "Si", "Si", "Si", "Si", "Zr", "Zr", "Zr", "Zr", "Si", "Si", "Zr", "Si", "Si", "H", "Si", "Zr", "Zr", "Zr", "Zr", "Zr", "H", "H", "H", "H", "H", "H", "H", "H", "H", "Zr", "Zr", "Zr", "Zr", "Zr", "H", "H", "H", "H", "H", "H", "Zr", "Zr", "Zr", "Zr", "Zr", "H", "H", "H", "H", "H", "Zr", "Zr", "Zr", "Zr", "Zr", "H", "H", "H", "H", "H"], "cartesian_positions_angstrom": [[5.152, 5.06, -16.482], [2.035, 7.385, -15.54], [0.622, 2.814, -15.299], [5.198, 1.028, -15.323], [3.592, 4.303, -15.327], [6.646, 5.849, -15.204], [6.8, 0.041, -14.692], [4.384, 2.644, -14.402], [1.503, 1.235, -14.321], [3.855, 6.752, -13.662], [6.877, 5.183, -13.286], [3.006, 2.01, -13.078], [5.935, 3.309, -13.289], [1.278, 5.296, -13.077], [0.115, 0.487, -13.026], [3.737, 4.573, -12.302], [5.23, 0.724, -12.331], [0.658, 2.877, -12.059], [5.924, 5.922, -11.612], [3.157, 7.205, -11.011], [0.601, 6.654, -10.742], [3.737, 2.464, -10.368], [0.033, 1.347, -10.331], [3.924, 4.864, -9.858], [0.05, 4.114, -9.711], [5.708, 1.906, -9.075], [1.922, 1.861, -8.885], [1.941, 5.872, -8.834], [5.794, 5.77, -8.842], [5.739, 0.054, -7.536], [1.925, 3.819, -7.499], [5.791, 3.795, -7.518], [1.94, 0.036, -7.391], [3.869, 3.831, -6.142], [3.876, 0.009, -6.098], [-0.001, 3.842, -6.114], [-0.039, 0.009, -6.122], [3.846, 5.77, -4.76], [3.846, 1.923, -4.76], [0.0, 5.77, -4.76], [0.0, 1.923, -4.76], [5.77, 1.923, -3.4], [5.77, 5.77, -3.4], [1.923, 1.923, -3.4], [1.923, 5.77, -3.4], [5.77, 3.846, -2.04], [5.77, 7.693, -2.04], [1.923, 3.846, -2.04], [1.923, 7.693, -2.04], [0.0, 0.0, -0.68], [0.0, 3.846, -0.68], [3.846, 0.0, -0.68], [3.846, 3.846, -0.68], [0.0, 1.923, 0.68], [0.0, 5.77, 0.68], [3.846, 1.923, 0.68], [3.846, 5.77, 0.68], [1.923, 5.77, 2.04], [1.923, 1.923, 2.04], [5.77, 5.77, 2.04], [5.77, 1.923, 2.04], [1.923, 7.693, 3.4], [1.923, 3.846, 3.4], [5.77, 7.693, 3.4], [5.77, 3.846, 3.4], [3.846, 3.846, 4.76], [3.846, 0.0, 4.76], [0.0, 3.846, 4.76], [0.0, 0.0, 4.76], [3.875, 5.763, 6.072], [3.863, 1.936, 6.152], [7.676, 5.779, 6.123], [7.696, 1.911, 6.169], [1.967, 5.749, 7.403], [5.736, 5.821, 7.49], [5.769, 1.96, 7.55], [1.953, 1.9, 7.568], [2.007, 3.886, 8.862], [5.459, 7.718, 8.892], [5.843, 3.922, 8.901], [1.923, 7.584, 8.913], [7.522, 7.059, 9.753], [0.138, 4.712, 10.046], [3.926, 4.33, 10.222], [3.374, 6.765, 10.672], [2.923, 1.872, 11.264], [5.675, 0.205, 11.68], [6.164, 3.606, 11.934], [0.824, 6.625, 12.16], [1.216, 3.849, 12.43], [0.36, 1.583, 12.355], [3.529, 4.954, 12.818], [4.474, 1.941, 13.451], [6.068, 5.989, 13.536], [2.377, 6.38, 13.717], [7.486, 3.179, 14.212], [6.828, 0.727, 14.729], [3.897, 7.188, 14.873], [2.204, 2.345, 14.84], [0.858, 5.451, 14.882], [5.219, 3.964, 15.204], [0.693, 1.527, 16.061], [2.322, 6.321, 16.079], [5.385, 0.108, 16.128], [1.564, 3.885, 16.139], [6.042, 2.296, 16.179], [2.992, 0.885, 16.136], [7.675, 6.996, 16.062], [4.495, 5.599, 16.203], [3.667, 3.098, 16.222], [2.998, 4.702, 17.35], [7.621, 3.153, 17.241], [4.562, 1.575, 17.401], [1.458, 0.114, 17.285], [6.136, 6.217, 17.294], [1.449, 3.902, 18.431], [6.133, 2.36, 18.447], [2.982, 0.835, 18.473], [7.645, 7.002, 18.437], [4.57, 5.512, 18.449], [2.261, 6.266, 18.471], [2.208, 2.378, 19.622], [6.858, 0.811, 19.614], [3.854, 7.031, 19.642], [0.652, 5.429, 19.591], [5.36, 3.956, 19.548], [1.468, 3.945, 20.729], [6.094, 2.39, 20.704], [2.988, 0.827, 20.741], [7.62, 6.973, 20.773], [4.618, 5.471, 20.759], [3.043, 4.71, 21.842], [7.604, 3.184, 21.823], [4.538, 1.648, 21.801], [1.472, 0.042, 21.922], [6.147, 6.162, 21.996], [1.423, 4.012, 22.989], [6.097, 2.305, 22.979], [3.04, 0.848, 23.007], [7.634, 7.059, 23.112], [4.566, 5.394, 23.053]]}}, {"contact_face": "(100)", "contact_strains_percent": [5.9, 3.9], "area_angstrom2": 88.8, "formula": "H40Si109Zr46", "electron_barrier_eV": 0.32, "hole_barrier_eV": 0.79, "interface_energy_J_per_m2": -0.2, "rough_electron_barriers_at_the_semiconductors_upper_and_lower_faces_from_the_field_in_its_middle_eV": [0.42, 0.23], "k_mesh": [4, 4, 1], "largest_force_eV_per_angstrom": 0.116, "relaxation_settled": true, "thickest_mixed_layer_angstrom": 4.0, "contact_atoms": 86, "contact_atoms_over_3.6_angstrom_from_the_semiconductors": 35, "structure_from_the_learned_potential": {"lattice_angstrom": [[3.846, 7.693, 0.0], [-7.693, 7.693, 0.0], [-3.365, 2.061, 37.516]], "species": ["Zr", "H", "H", "Zr", "Zr", "H", "Zr", "Zr", "Si", "Zr", "Zr", "Zr", "Zr", "H", "H", "H", "H", "H", "H", "H", "Si", "Si", "Zr", "Zr", "Zr", "Zr", "Zr", "Zr", "Si", "Si", "Si", "Si", "Si", "Si", "Si", "Si", "Si", "Si", "Si", "Si", "Si", "Si", "Si", "Si", "Si", "Si", "Si", "Si", "Si", "Si", "Si", "Si", "Si", "Si", "Si", "Si", "Si", "Si", "Si", "Si", "Si", "Si", "Si", "Si", "Si", "Si", "Si", "Si", "Si", "Si", "Si", "Si", "Si", "Si", "Si", "Si", "Si", "Si", "Si", "Si", "Si", "Si", "Si", "Si", "Si", "Si", "Si", "Si", "Si", "Si", "Si", "Si", "Si", "Si", "Si", "Si", "Si", "Si", "Si", "Si", "Si", "Si", "Si", "Si", "Si", "Si", "Si", "Si", "Si", "Si", "Si", "Si", "Si", "Si", "Si", "Si", "Si", "Si", "Si", "Si", "Si", "Si", "Si", "Si", "Si", "Si", "Si", "Zr", "Zr", "Si", "Si", "Si", "Si", "Zr", "Zr", "Zr", "Zr", "Si", "Si", "Zr", "H", "H", "Zr", "H", "Zr", "H", "Zr", "Zr", "Si", "Zr", "Zr", "Zr", "H", "H", "H", "H", "Zr", "Zr", "H", "H", "Zr", "Zr", "Zr", "Zr", "Zr", "H", "H", "H", "H", "H", "H", "H", "H", "H", "H", "Zr", "Zr", "Zr", "Zr", "Zr", "Zr", "Zr", "Zr", "Zr", "Zr", "H", "H", "H", "H", "H", "H", "H", "H", "H", "H"], "cartesian_positions_angstrom": [[-1.364, 7.898, -14.424], [-3.468, 8.251, -14.378], [1.98, 5.037, -14.316], [1.722, 9.187, -14.295], [1.001, 3.177, -14.31], [-1.495, 12.163, -14.183], [-4.463, 6.394, -14.11], [-3.616, 12.516, -14.081], [-1.96, 5.574, -13.225], [-3.992, 9.469, -12.834], [0.924, 6.024, -12.859], [-0.65, 10.762, -12.818], [-7.334, 8.206, -12.69], [-2.576, 2.597, -12.725], [-1.904, 8.988, -12.742], [-5.277, 7.745, -12.627], [-5.996, 9.878, -12.667], [2.028, 7.915, -12.63], [-2.728, 11.156, -12.634], [0.546, 4.033, -12.476], [-4.067, 13.541, -11.557], [-3.739, 5.314, -11.477], [-1.348, 3.582, -11.526], [-1.861, 7.42, -11.218], [1.933, 3.787, -10.841], [-5.423, 7.263, -10.574], [-2.285, 11.688, -10.556], [1.805, 7.676, -10.523], [-0.096, 9.681, -10.32], [0.137, 1.715, -10.198], [-3.79, 9.441, -10.148], [0.042, 5.671, -10.196], [-1.938, 5.799, -8.959], [2.783, 5.71, -8.893], [-1.902, 2.041, -8.861], [-1.85, 9.575, -8.754], [-5.705, 9.559, -8.738], [-2.579, 13.439, -8.56], [1.93, 7.66, -7.572], [1.96, 3.9, -7.522], [-1.888, 7.633, -7.452], [-1.946, 3.94, -7.512], [-1.947, 11.516, -7.414], [-5.767, 7.657, -7.397], [3.805, 7.717, -6.123], [0.005, 3.868, -6.165], [0.042, 7.685, -6.137], [0.006, 11.549, -6.119], [-3.813, 7.682, -6.107], [-3.868, 11.511, -6.088], [0.0, 1.923, -4.76], [0.0, 5.77, -4.76], [0.0, 9.616, -4.76], [-3.846, 5.77, -4.76], [-3.846, 9.616, -4.76], [-3.846, 13.462, -4.76], [-1.923, 13.462, -3.4], [-5.77, 9.616, -3.4], [1.923, 5.77, -3.4], [1.923, 9.616, -3.4], [-1.923, 5.77, -3.4], [-1.923, 9.616, -3.4], [-5.77, 7.693, -2.04], [-5.77, 11.539, -2.04], [1.923, 7.693, -2.04], [-1.923, 3.846, -2.04], [-1.923, 7.693, -2.04], [-1.923, 11.539, -2.04], [0.0, 11.539, -0.68], [-3.846, 7.693, -0.68], [-3.846, 11.539, -0.68], [3.846, 7.693, -0.68], [0.0, 3.846, -0.68], [0.0, 7.693, -0.68], [-3.846, 5.77, 0.68], [-3.846, 9.616, 0.68], [-3.846, 13.462, 0.68], [0.0, 1.923, 0.68], [0.0, 5.77, 0.68], [0.0, 9.616, 0.68], [1.923, 9.616, 2.04], [-1.923, 5.77, 2.04], [-1.923, 9.616, 2.04], [-1.923, 13.462, 2.04], [-5.77, 9.616, 2.04], [1.923, 5.77, 2.04], [-1.923, 3.846, 3.4], [-1.923, 7.693, 3.4], [-1.923, 11.539, 3.4], [-5.77, 7.693, 3.4], [-5.77, 11.539, 3.4], [1.923, 7.693, 3.4], [3.846, 7.693, 4.76], [0.0, 3.846, 4.76], [0.0, 7.693, 4.76], [0.0, 11.539, 4.76], [-3.846, 7.693, 4.76], [-3.846, 11.539, 4.76], [0.001, 1.925, 6.137], [-0.021, 5.758, 6.106], [-0.023, 9.619, 6.109], [-3.865, 5.772, 6.114], [-3.82, 9.629, 6.148], [-3.819, 13.451, 6.125], [1.921, 5.714, 7.424], [-1.952, 5.76, 7.462], [-1.963, 1.942, 7.461], [-5.753, 9.607, 7.5], [-1.906, 13.43, 7.53], [-1.893, 9.692, 7.543], [1.862, 7.646, 8.723], [-1.897, 7.702, 8.788], [-2.052, 3.851, 8.838], [-5.778, 11.53, 8.847], [-5.735, 7.669, 8.862], [-1.814, 11.59, 9.017], [-0.102, 3.809, 10.049], [3.722, 7.665, 10.08], [0.016, 7.559, 10.155], [-3.846, 11.574, 10.21], [-3.72, 7.515, 10.226], [-3.754, 4.075, 10.534], [-0.117, 1.943, 11.432], [0.126, 9.511, 11.425], [-3.792, 9.562, 11.434], [-0.422, 5.613, 11.454], [-3.938, 13.454, 11.602], [-5.841, 7.821, 11.806], [-2.991, 6.296, 12.712], [-1.91, 9.115, 12.722], [-1.837, 13.118, 12.765], [1.516, 4.961, 12.868], [1.951, 9.256, 12.954], [-0.23, 11.153, 13.552], [0.092, 7.194, 13.574], [-3.651, 11.35, 13.655], [0.781, 2.153, 13.975], [-4.368, 8.787, 13.934], [-1.359, 4.347, 14.01], [3.146, 6.937, 14.076], [-6.931, 7.97, 15.038], [-3.058, 6.663, 15.016], [-5.255, 6.626, 15.179], [0.125, 8.232, 15.37], [-2.022, 8.571, 15.333], [-0.619, 10.263, 15.363], [1.008, 4.551, 15.463], [-2.248, 2.18, 15.555], [-3.894, 12.734, 15.917], [-2.238, 5.385, 16.452], [-4.625, 10.003, 16.598], [-1.5, 11.494, 16.806], [-5.553, 7.998, 16.783], [-3.187, 3.508, 16.868], [-4.371, 5.645, 16.777], [-1.34, 7.269, 16.832], [0.836, 7.046, 16.927], [0.058, 0.646, 16.944], [-2.558, 9.698, 16.926], [2.571, 7.248, 18.168], [1.139, 10.018, 18.572], [-4.982, 6.867, 18.481], [0.301, 3.786, 18.375], [-1.938, 8.415, 18.512], [-4.337, 12.999, 18.506], [-7.023, 7.208, 18.563], [-1.741, 4.231, 18.321], [-4.041, 8.763, 18.359], [1.236, 5.67, 18.494], [-0.963, 10.347, 18.475], [-0.618, 1.883, 18.488], [-2.901, 6.527, 18.333], [-5.256, 11.099, 18.332], [0.155, 8.107, 18.582], [-2.171, 12.663, 18.434], [-0.044, 0.706, 20.116], [-2.362, 5.349, 19.959], [-4.668, 9.93, 19.946], [0.708, 6.861, 20.142], [-1.612, 11.51, 20.049], [1.076, 9.942, 21.644], [-5.056, 6.866, 21.675], [0.303, 3.814, 21.503], [-2.0, 8.376, 21.567], [-4.29, 13.018, 21.598], [-7.164, 7.266, 21.75], [-1.787, 4.149, 21.556], [-4.097, 8.751, 21.531], [1.288, 5.684, 21.743], [-1.027, 10.241, 21.553], [-0.676, 1.9, 21.692], [-3.008, 6.45, 21.604], [-5.276, 11.158, 21.501], [0.133, 8.033, 21.741], [-2.17, 12.643, 21.719]]}, "structure_relaxed_in_r2scan": {"lattice_angstrom": [[3.846, 7.693, 0.0], [-7.693, 7.693, 0.0], [-3.431, 2.133, 37.46]], "species": ["Zr", "H", "H", "Zr", "Zr", "H", "Zr", "Zr", "Si", "Zr", "Zr", "Zr", "Zr", "H", "H", "H", "H", "H", "H", "H", "Si", "Si", "Zr", "Zr", "Zr", "Zr", "Zr", "Zr", "Si", "Si", "Si", "Si", "Si", "Si", "Si", "Si", "Si", "Si", "Si", "Si", "Si", "Si", "Si", "Si", "Si", "Si", "Si", "Si", "Si", "Si", "Si", "Si", "Si", "Si", "Si", "Si", "Si", "Si", "Si", "Si", "Si", "Si", "Si", "Si", "Si", "Si", "Si", "Si", "Si", "Si", "Si", "Si", "Si", "Si", "Si", "Si", "Si", "Si", "Si", "Si", "Si", "Si", "Si", "Si", "Si", "Si", "Si", "Si", "Si", "Si", "Si", "Si", "Si", "Si", "Si", "Si", "Si", "Si", "Si", "Si", "Si", "Si", "Si", "Si", "Si", "Si", "Si", "Si", "Si", "Si", "Si", "Si", "Si", "Si", "Si", "Si", "Si", "Si", "Si", "Si", "Si", "Si", "Si", "Si", "Si", "Si", "Si", "Zr", "Zr", "Si", "Si", "Si", "Si", "Zr", "Zr", "Zr", "Zr", "Si", "Si", "Zr", "H", "H", "Zr", "H", "Zr", "H", "Zr", "Zr", "Si", "Zr", "Zr", "Zr", "H", "H", "H", "H", "Zr", "Zr", "H", "H", "Zr", "Zr", "Zr", "Zr", "Zr", "H", "H", "H", "H", "H", "H", "H", "H", "H", "H", "Zr", "Zr", "Zr", "Zr", "Zr", "Zr", "Zr", "Zr", "Zr", "Zr", "H", "H", "H", "H", "H", "H", "H", "H", "H", "H"], "cartesian_positions_angstrom": [[-1.388, 7.788, -14.461], [-3.464, 8.127, -14.339], [1.98, 4.993, -14.323], [1.778, 9.079, -14.261], [1.036, 3.089, -14.298], [-1.475, 12.053, -14.176], [-4.476, 6.278, -14.018], [-3.631, 12.356, -14.069], [-1.961, 5.53, -13.196], [-3.99, 9.405, -12.847], [0.86, 5.936, -12.876], [-0.653, 10.63, -12.849], [-7.313, 8.119, -12.668], [-2.608, 2.547, -12.797], [-1.88, 8.913, -12.789], [-5.224, 7.664, -12.55], [-5.965, 9.818, -12.638], [2.074, 7.784, -12.65], [-2.74, 11.063, -12.62], [0.567, 3.946, -12.473], [-4.049, 13.474, -11.547], [-3.669, 5.246, -11.452], [-1.294, 3.44, -11.641], [-1.82, 7.429, -11.269], [1.931, 3.723, -10.875], [-5.308, 7.252, -10.454], [-2.217, 11.674, -10.594], [1.731, 7.619, -10.574], [-0.108, 9.611, -10.327], [0.142, 1.622, -10.223], [-3.773, 9.474, -10.165], [0.001, 5.605, -10.233], [-2.015, 5.859, -8.977], [2.625, 5.733, -8.808], [-1.891, 1.952, -8.844], [-1.834, 9.581, -8.729], [-5.721, 9.556, -8.73], [-2.715, 13.413, -8.6], [1.916, 7.656, -7.509], [1.953, 3.878, -7.484], [-1.883, 7.638, -7.425], [-1.966, 3.935, -7.588], [-1.959, 11.542, -7.42], [-5.745, 7.617, -7.423], [3.83, 7.708, -6.127], [-0.033, 3.872, -6.182], [0.036, 7.686, -6.099], [0.009, 11.55, -6.137], [-3.814, 7.684, -6.096], [-3.865, 11.515, -6.078], [0.0, 1.923, -4.76], [0.0, 5.77, -4.76], [0.0, 9.616, -4.76], [-3.846, 5.77, -4.76], [-3.846, 9.616, -4.76], [-3.846, 13.462, -4.76], [-1.923, 13.462, -3.4], [-5.77, 9.616, -3.4], [1.923, 5.77, -3.4], [1.923, 9.616, -3.4], [-1.923, 5.77, -3.4], [-1.923, 9.616, -3.4], [-5.77, 7.693, -2.04], [-5.77, 11.539, -2.04], [1.923, 7.693, -2.04], [-1.923, 3.846, -2.04], [-1.923, 7.693, -2.04], [-1.923, 11.539, -2.04], [0.0, 11.539, -0.68], [-3.846, 7.693, -0.68], [-3.846, 11.539, -0.68], [3.846, 7.693, -0.68], [0.0, 3.846, -0.68], [0.0, 7.693, -0.68], [-3.846, 5.77, 0.68], [-3.846, 9.616, 0.68], [-3.846, 13.462, 0.68], [0.0, 1.923, 0.68], [0.0, 5.77, 0.68], [0.0, 9.616, 0.68], [1.923, 9.616, 2.04], [-1.923, 5.77, 2.04], [-1.923, 9.616, 2.04], [-1.923, 13.462, 2.04], [-5.77, 9.616, 2.04], [1.923, 5.77, 2.04], [-1.923, 3.846, 3.4], [-1.923, 7.693, 3.4], [-1.923, 11.539, 3.4], [-5.77, 7.693, 3.4], [-5.77, 11.539, 3.4], [1.923, 7.693, 3.4], [3.846, 7.693, 4.76], [0.0, 3.846, 4.76], [0.0, 7.693, 4.76], [0.0, 11.539, 4.76], [-3.846, 7.693, 4.76], [-3.846, 11.539, 4.76], [0.006, 1.924, 6.136], [-0.014, 5.758, 6.102], [-0.031, 9.619, 6.116], [-3.856, 5.775, 6.107], [-3.824, 9.631, 6.15], [-3.817, 13.452, 6.118], [1.927, 5.721, 7.42], [-1.941, 5.751, 7.453], [-1.958, 1.941, 7.451], [-5.755, 9.602, 7.512], [-1.901, 13.432, 7.51], [-1.904, 9.692, 7.554], [1.861, 7.656, 8.721], [-1.915, 7.694, 8.781], [-2.046, 3.842, 8.836], [-5.777, 11.544, 8.842], [-5.734, 7.658, 8.858], [-1.798, 11.612, 9.011], [-0.093, 3.833, 10.067], [3.737, 7.684, 10.079], [0.006, 7.553, 10.136], [-3.841, 11.621, 10.187], [-3.73, 7.443, 10.215], [-3.735, 4.114, 10.527], [-0.111, 1.97, 11.448], [0.127, 9.522, 11.384], [-3.723, 9.551, 11.274], [-0.468, 5.634, 11.481], [-3.997, 13.5, 11.639], [-5.823, 7.882, 11.882], [-3.035, 6.264, 12.717], [-1.947, 9.107, 12.695], [-1.897, 13.142, 12.789], [1.514, 5.026, 12.817], [1.956, 9.352, 12.967], [-0.277, 11.134, 13.534], [0.118, 7.307, 13.522], [-3.755, 11.28, 13.476], [0.695, 2.084, 14.042], [-4.407, 8.758, 14.012], [-1.382, 4.259, 13.972], [3.121, 6.947, 14.196], [-6.948, 7.937, 15.121], [-3.016, 6.639, 14.949], [-5.305, 6.583, 15.23], [0.097, 8.213, 15.363], [-2.04, 8.562, 15.288], [-0.678, 10.25, 15.353], [1.041, 4.541, 15.39], [-2.345, 2.09, 15.569], [-3.832, 12.558, 15.832], [-2.209, 5.365, 16.402], [-4.587, 9.967, 16.58], [-1.452, 11.465, 16.824], [-5.522, 7.955, 16.802], [-3.166, 3.482, 16.864], [-4.342, 5.63, 16.75], [-1.315, 7.269, 16.773], [0.846, 7.044, 16.891], [0.165, 0.835, 16.981], [-2.504, 9.674, 16.883], [2.457, 7.417, 18.511], [1.217, 10.054, 18.581], [-4.942, 6.842, 18.495], [0.384, 3.824, 18.348], [-1.893, 8.421, 18.496], [-4.272, 13.046, 18.428], [-6.986, 7.211, 18.527], [-1.678, 4.244, 18.28], [-3.994, 8.73, 18.313], [1.32, 5.674, 18.435], [-0.902, 10.321, 18.487], [-0.543, 1.952, 18.554], [-2.854, 6.536, 18.296], [-5.186, 11.15, 18.283], [0.175, 8.139, 18.536], [-2.154, 12.67, 18.425], [-0.024, 0.68, 20.132], [-2.34, 5.347, 19.897], [-4.672, 9.913, 19.854], [0.72, 6.874, 20.093], [-1.616, 11.51, 20.044], [1.04, 9.898, 21.622], [-5.075, 6.813, 21.714], [0.251, 3.79, 21.457], [-2.062, 8.342, 21.515], [-4.332, 12.98, 21.514], [-7.196, 7.19, 21.76], [-1.824, 4.107, 21.515], [-4.144, 8.702, 21.48], [1.277, 5.65, 21.657], [-1.038, 10.183, 21.53], [-0.719, 1.886, 21.658], [-3.008, 6.426, 21.554], [-5.354, 11.149, 21.407], [0.071, 8.011, 21.702], [-2.228, 12.625, 21.708]]}}], "notes_on_the_results": {"notes": ["at electron barriers under 0.11 eV the Fermi level is inside r²SCAN's own conduction band, whose electrons may hold the barrier up", "in all of its cells the two crystals have mixed, so the interface isn't abrupt: the barrier there is that of the mixed layer found, and not of the contact's own crystal and face, and the interface energy includes the heat of that reaction, as far as this thin cell and short search let it go", "the search could add or remove atoms at the chemical potentials given, as if from a reservoir, and the interface energy includes what that gained; had the two crystals been their only source, with pure elements left over, the same cells would give 0.05 J/m², or less if those elements reacted in turn"]}, "run_times": ["structure search with the learned potential PET-MAD, 5 runs (141 to 211 atoms): 852 to 1,248 s each on 16 vCPUs (AMD EPYC).", "r²SCAN relaxation in our DFT code, 2 runs (141 to 195 atoms): 142 to 276 s each on 16 vCPUs (AMD EPYC).", "r²SCAN single point in our DFT code (141 atoms): 250 s on 16 vCPUs (AMD EPYC).", "r²SCAN single point in our DFT code (195 atoms): 166 s on 16 vCPUs (AMD EPYC)."]}